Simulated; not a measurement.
{"material": "Au₃Zn on ZnO(10-10)", "family": "contacts to zinc oxide and gallium oxide", "design": {"semiconductor": "ZnO", "face": "(10-10)", "contact": "Au3Zn"}, "name": "Au₃Zn on ZnO(10-10)", "semiconductor": "ZnO", "semiconductor_face": "(10-10)", "contact": "Au3Zn", "contact_structure": "relaxed from COD 1510522", "contact_space_group": "Cmce", "spin": "none, so any magnetic order is left out", "terminating_element": null, "segregated_element": null, "method": "Periodic cells of alternating semiconductor and contact, each with two interfaces and its own orientation of the contact, which takes the strain. The learned potential PET-MAD chose each cell's endings and arrangement. Our DFT code then relaxed all but the semiconductor's middle in r²SCAN (PAW, 480 eV). A barrier joins r²SCAN's Fermi level to the bulk's HSE06 band edges through the electrostatic potential in that middle, with spin–orbit coupling in the valence edge. It and the interface energy are means of the cell's two interfaces. The interface energy is against the bulk semiconductor and the strained contact, whose strain energy is the learned potential's, at the chemical potentials given, which are in the middle of any range that is left free, and against the pure element for any added atoms. That with no reservoir has each cell at the potentials that favour it least, of those that the two crystals allow. A relaxation has settled once its forces are under 0.12 eV/Å and the next step promises under 0.03 eV, or once they are under 0.35 eV/Å and two steps have gained under 0.03 eV.", "check_against_measurements": {"summary": "This method failed its comparison with measurements on such contacts. Against published electron barriers of 28 contacts on ZnO and β-Ga₂O₃, it was 0.57 eV off (root mean square), and 0.28 eV too low on average. The difference between two contacts was 0.75 eV off, which is worse than the 0.25 eV of predicting none, as it makes barriers vary with the metal far more than measured ones do. Compounds and interface energies are unchecked. That comparison came before the search was made to favour stoichiometric faces, and a rerun of most of its cases was still worse than predicting none. The calculated gaps of ZnO and β-Ga₂O₃ are only 2.50 and 4.19 eV, against a measured 3.35 (as quoted in Allen's thesis, University of Canterbury, 2008) and 4.88 (as quoted by Mock et al., Physical Review B 96, 245205, 2017), so hole barriers are probably too low. So these values are this method's, and aren't known to be a real contact's.", "properties": {}}, "notes": ["with one cell, the barrier is that of the arrangement found, and another search could give a different one", "every interface is clean and at 0 K; the search lets the outer 3 to 4 Å of each crystal mix, which for a reactive metal can take up most or all of the contact, as that may be only 11 Å thick", "the search is short and can miss the lowest arrangement, and the barriers have no image lowering or band bending", "the k-mesh is shifted to leave out the zone's centre, so states at a band's very edge aren't sampled; a negative barrier means that the Fermi level lies in the band, and its size is rough", "VASP supplied the band edges' small steps from the k-mesh to the true extrema, and the spin–orbit shift", "in choosing the cells, any more or less O than a stoichiometric face has was priced at whichever end of the semiconductor's range of chemical potentials favours it least"], "caution": "Some of these results are doubtful; see the notes after them.", "electron_barrier_eV": 0.25, "hole_barrier_eV": 2.25, "hse06_band_gap_eV": 2.5, "interface_energy_J_per_m2": 0.83, "interface_energy_with_no_reservoir_J_per_m2": 0.95, "values_are": "means over the cells", "cells_without_a_result": 0, "barrier_standard_error_eV": 0.27, "barrier_standard_error_is": "from the 0.27 eV by which such a contact's cells usually scatter", "chemical_potentials_against_the_elements_eV": {"Zn": -0.31, "O": -2.97, "Au": -0.1}, "cells": [{"contact_face": "(111)", "contact_strains_percent": [4.4, -5.1], "area_angstrom2": 67.7, "formula": "Au38O64Zn80", "electron_barrier_eV": 0.25, "hole_barrier_eV": 2.25, "interface_energy_J_per_m2": 0.83, "k_mesh": [4, 4, 1], "largest_force_eV_per_angstrom": 0.064, "relaxation_settled": true, "thickest_mixed_layer_angstrom": 0.0, "contact_atoms": 54, "contact_atoms_over_3.6_angstrom_from_the_semiconductors": 36, "structure_from_the_learned_potential": {"lattice_angstrom": [[6.478, 5.226, 0.0], [-6.478, 5.226, 0.0], [-2.483, -3.3, 36.588]], "species": ["Au", "Au", "Au", "Au", "Au", "Zn", "Au", "Au", "Au", "Au", "Au", "Zn", "Zn", "Zn", "Zn", "Zn", "Zn", "O", "O", "Zn", "O", "O", "O", "O", "Zn", "O", "O", "Zn", "Zn", "Zn", "Zn", "Zn", "O", "Zn", "O", "O", "Zn", "O", "O", "O", "O", "O", "Zn", "Zn", "Zn", "Zn", "Zn", "O", "Zn", "O", "Zn", "O", "Zn", "O", "Zn", "O", "Zn", "O", "Zn", "O", "Zn", "O", "Zn", "O", "Zn", "O", "Zn", "O", "Zn", "O", "Zn", "O", "Zn", "O", "Zn", "O", "Zn", "O", "Zn", "O", "Zn", "O", "Zn", "O", "Zn", "O", "Zn", "O", "Zn", "O", "Zn", "O", "Zn", "O", "Zn", "O", "Zn", "O", "Zn", "O", "Zn", "O", "Zn", "O", "Zn", "O", "Zn", "O", "Zn", "O", "Zn", "Zn", "Zn", "Zn", "O", "O", "O", "O", "O", "O", "Zn", "Zn", "O", "Zn", "O", "Zn", "Zn", "Zn", "Zn", "O", "Zn", "O", "O", "O", "O", "O", "O", "O", "Zn", "Zn", "Zn", "Zn", "Zn", "Zn", "Zn", "Zn", "Au", "Au", "Au", "Au", "Au", "Au", "Au", "Au", "Au", "Au", "Au", "Au", "Zn", "Zn", "Au", "Au", "Zn", "Zn", "Au", "Au", "Au", "Au", "Au", "Au", "Au", "Au", "Au", "Au", "Zn", "Zn", "Au", "Au", "Zn", "Zn", "Au", "Au"], "cartesian_positions_angstrom": [[1.269, 7.617, -14.988], [4.662, 4.927, -14.954], [-2.726, 3.498, -14.417], [0.011, 2.969, -14.013], [3.11, 2.906, -13.617], [0.834, 5.513, -13.081], [-1.598, 5.852, -12.897], [-4.268, 5.404, -12.911], [6.032, 5.642, -12.614], [3.278, 5.567, -12.473], [1.566, 7.956, -12.359], [-1.122, 8.299, -12.183], [-1.864, 2.658, -12.127], [1.322, 2.392, -11.886], [-1.611, 5.239, -10.383], [1.67, 5.256, -10.342], [-4.887, 5.187, -10.305], [-1.653, 3.232, -10.287], [-1.586, 8.462, -10.256], [4.849, 5.224, -10.23], [1.579, 3.245, -10.208], [1.611, 8.469, -10.138], [-3.232, 5.843, -9.405], [0.021, 5.807, -9.398], [-3.22, 7.822, -9.358], [0.002, 0.64, -9.32], [3.244, 5.845, -9.282], [3.231, 7.826, -9.284], [-0.001, 7.787, -9.286], [-0.06, 2.619, -9.277], [-3.236, 5.229, -7.498], [0.003, 5.226, -7.482], [3.238, 3.219, -7.494], [0.003, 10.43, -7.44], [-3.23, 3.25, -7.446], [-0.008, 8.454, -7.447], [3.236, 5.196, -7.415], [-0.013, 3.248, -7.448], [-1.62, 5.85, -6.564], [-4.848, 5.852, -6.553], [1.61, 5.854, -6.541], [4.862, 5.85, -6.53], [1.62, 2.606, -6.535], [1.624, 7.838, -6.519], [-1.631, 7.829, -6.523], [-1.625, 2.607, -6.503], [1.616, 5.229, -4.658], [1.621, 3.249, -4.68], [-1.62, 5.239, -4.673], [-1.618, 3.259, -4.66], [4.859, 5.226, -4.651], [-1.622, 8.474, -4.673], [-4.855, 5.235, -4.666], [1.619, 8.481, -4.668], [0.0, 2.62, -3.74], [0.0, 0.64, -3.74], [-3.239, 2.62, -3.74], [3.239, 5.866, -3.74], [3.239, 2.62, -3.74], [-3.239, 5.866, -3.74], [0.0, 7.846, -3.74], [0.0, 5.866, -3.74], [3.239, 5.233, -1.87], [3.239, 3.253, -1.87], [0.0, 5.233, -1.87], [0.0, 3.253, -1.87], [0.0, 0.008, -1.87], [0.0, 8.479, -1.87], [-3.239, 5.233, -1.87], [-3.239, 3.253, -1.87], [1.619, 2.62, -0.935], [-4.858, 5.866, -0.935], [-1.619, 2.62, -0.935], [4.858, 5.866, -0.935], [-1.619, 7.846, -0.935], [-1.619, 5.866, -0.935], [1.619, 7.846, -0.935], [1.619, 5.866, -0.935], [4.858, 5.233, 0.935], [-1.619, 8.479, 0.935], [1.619, 5.233, 0.935], [1.619, 3.253, 0.935], [-4.858, 5.233, 0.935], [1.619, 8.479, 0.935], [-1.619, 5.233, 0.935], [-1.619, 3.253, 0.935], [3.239, 2.62, 1.87], [-3.239, 5.866, 1.87], [0.0, 2.62, 1.87], [0.0, 0.64, 1.87], [0.0, 7.846, 1.87], [0.0, 5.866, 1.87], [-3.239, 2.62, 1.87], [3.239, 5.866, 1.87], [0.0, 0.008, 3.74], [0.0, 8.479, 3.74], [3.239, 5.233, 3.74], [3.239, 3.253, 3.74], [-3.239, 5.233, 3.74], [-3.239, 3.253, 3.74], [0.0, 5.233, 3.74], [0.0, 3.253, 3.74], [-1.62, 7.849, 4.665], [-1.623, 5.87, 4.663], [1.622, 2.622, 4.67], [-4.859, 5.867, 4.678], [1.618, 7.849, 4.662], [1.622, 5.868, 4.663], [-1.619, 2.619, 4.658], [4.86, 5.866, 4.671], [1.636, 5.22, 6.511], [-1.642, 5.225, 6.513], [4.867, 5.224, 6.522], [-4.857, 5.232, 6.537], [1.619, 8.475, 6.538], [-1.615, 3.244, 6.534], [-1.629, 8.471, 6.544], [1.631, 3.238, 6.557], [-0.001, 5.874, 7.397], [3.249, 5.854, 7.464], [3.241, 7.836, 7.444], [-0.004, 7.852, 7.455], [-0.002, 0.625, 7.486], [-0.0, 2.604, 7.456], [-3.241, 5.858, 7.488], [-3.229, 7.836, 7.494], [-0.004, 5.228, 9.212], [3.275, 5.213, 9.305], [-0.0, 10.44, 9.337], [-3.232, 3.246, 9.315], [-3.249, 5.232, 9.346], [-0.015, 8.461, 9.34], [-0.014, 3.244, 9.335], [3.27, 3.23, 9.391], [1.611, 5.865, 10.162], [-1.584, 5.861, 10.23], [-4.869, 5.906, 10.268], [4.861, 5.856, 10.306], [1.634, 7.862, 10.306], [-1.62, 2.61, 10.345], [1.621, 2.666, 10.339], [-1.598, 7.854, 10.434], [-1.321, 4.817, 11.845], [1.5, 5.056, 11.898], [-5.088, 5.594, 12.191], [4.802, 5.276, 12.175], [0.217, 8.543, 12.465], [-3.24, 3.172, 12.448], [3.256, 3.282, 12.716], [0.259, 2.879, 12.702], [-2.911, 5.911, 13.514], [-0.103, 6.07, 13.778], [2.699, 6.05, 13.888], [-1.129, 1.156, 14.484], [-4.625, 3.877, 14.811], [-1.101, 8.785, 14.866], [-1.617, 3.905, 15.079], [1.569, 1.704, 15.068], [1.024, 4.226, 15.449], [-2.082, 6.624, 15.873], [1.08, 6.828, 16.247], [3.417, 4.9, 16.331], [0.278, 10.233, 16.649], [3.595, 7.508, 16.731], [-3.5, 4.892, 17.212], [-0.218, 2.383, 17.143], [-1.041, 8.156, 17.772], [2.6, 2.565, 17.633], [-0.662, 5.208, 17.699], [1.62, 8.072, 18.7], [4.775, 5.543, 18.699], [1.91, 5.205, 18.822], [-5.359, 5.815, 19.118], [-1.994, 3.182, 19.18], [-2.708, 5.851, 19.671], [0.734, 3.233, 19.938], [3.727, 3.328, 20.163], [-0.325, 6.688, 20.245], [3.087, 6.625, 20.729], [-0.249, 9.238, 20.627], [-0.725, 1.43, 21.189], [-3.99, 3.922, 21.141]]}, "structure_relaxed_in_r2scan": {"lattice_angstrom": [[6.478, 5.226, 0.0], [-6.478, 5.226, 0.0], [-2.506, -3.403, 36.556]], "species": ["Au", "Au", "Au", "Au", "Au", "Zn", "Au", "Au", "Au", "Au", "Au", "Zn", "Zn", "Zn", "Zn", "Zn", "Zn", "O", "O", "Zn", "O", "O", "O", "O", "Zn", "O", "O", "Zn", "Zn", "Zn", "Zn", "Zn", "O", "Zn", "O", "O", "Zn", "O", "O", "O", "O", "O", "Zn", "Zn", "Zn", "Zn", "Zn", "O", "Zn", "O", "Zn", "O", "Zn", "O", "Zn", "O", "Zn", "O", "Zn", "O", "Zn", "O", "Zn", "O", "Zn", "O", "Zn", "O", "Zn", "O", "Zn", "O", "Zn", "O", "Zn", "O", "Zn", "O", "Zn", "O", "Zn", "O", "Zn", "O", "Zn", "O", "Zn", "O", "Zn", "O", "Zn", "O", "Zn", "O", "Zn", "O", "Zn", "O", "Zn", "O", "Zn", "O", "Zn", "O", "Zn", "O", "Zn", "O", "Zn", "O", "Zn", "Zn", "Zn", "Zn", "O", "O", "O", "O", "O", "O", "Zn", "Zn", "O", "Zn", "O", "Zn", "Zn", "Zn", "Zn", "O", "Zn", "O", "O", "O", "O", "O", "O", "O", "Zn", "Zn", "Zn", "Zn", "Zn", "Zn", "Zn", "Zn", "Au", "Au", "Au", "Au", "Au", "Au", "Au", "Au", "Au", "Au", "Au", "Au", "Zn", "Zn", "Au", "Au", "Zn", "Zn", "Au", "Au", "Au", "Au", "Au", "Au", "Au", "Au", "Au", "Au", "Zn", "Zn", "Au", "Au", "Zn", "Zn", "Au", "Au"], "cartesian_positions_angstrom": [[1.192, 7.676, -14.956], [4.67, 4.873, -14.929], [-2.742, 3.518, -14.46], [-0.009, 3.05, -13.969], [3.062, 2.895, -13.583], [0.818, 5.509, -13.024], [-1.613, 5.915, -12.886], [-4.26, 5.358, -12.885], [6.039, 5.662, -12.623], [3.287, 5.554, -12.496], [1.596, 7.915, -12.315], [-1.109, 8.349, -12.199], [-1.906, 2.689, -12.141], [1.286, 2.346, -11.873], [-1.602, 5.256, -10.384], [1.687, 5.266, -10.36], [-4.882, 5.194, -10.308], [-1.654, 3.255, -10.292], [-1.575, 8.486, -10.255], [4.852, 5.238, -10.24], [1.583, 3.257, -10.218], [1.62, 8.504, -10.067], [-3.224, 5.858, -9.409], [0.034, 5.811, -9.404], [-3.213, 7.836, -9.383], [-0.001, 0.658, -9.328], [3.251, 5.852, -9.288], [3.244, 7.834, -9.279], [-0.001, 7.794, -9.293], [-0.058, 2.638, -9.289], [-3.233, 5.233, -7.516], [0.008, 5.233, -7.496], [3.238, 3.225, -7.497], [0.006, 10.432, -7.464], [-3.219, 3.257, -7.426], [-0.012, 8.458, -7.436], [3.239, 5.201, -7.43], [-0.01, 3.255, -7.446], [-1.616, 5.853, -6.566], [-4.846, 5.853, -6.558], [1.614, 5.86, -6.541], [4.867, 5.852, -6.532], [1.623, 2.606, -6.546], [1.625, 7.844, -6.528], [-1.636, 7.83, -6.528], [-1.616, 2.606, -6.504], [1.616, 5.229, -4.666], [1.621, 3.248, -4.681], [-1.62, 5.239, -4.682], [-1.617, 3.26, -4.654], [4.86, 5.226, -4.659], [-1.623, 8.473, -4.669], [-4.855, 5.235, -4.676], [1.619, 8.481, -4.664], [0.0, 2.62, -3.74], [0.0, 0.64, -3.74], [-3.239, 2.62, -3.74], [3.239, 5.866, -3.74], [3.239, 2.62, -3.74], [-3.239, 5.866, -3.74], [0.0, 7.846, -3.74], [0.0, 5.866, -3.74], [3.239, 5.233, -1.87], [3.239, 3.253, -1.87], [0.0, 5.233, -1.87], [0.0, 3.253, -1.87], [0.0, 0.008, -1.87], [0.0, 8.479, -1.87], [-3.239, 5.233, -1.87], [-3.239, 3.253, -1.87], [1.619, 2.62, -0.935], [-4.858, 5.866, -0.935], [-1.619, 2.62, -0.935], [4.858, 5.866, -0.935], [-1.619, 7.846, -0.935], [-1.619, 5.866, -0.935], [1.619, 7.846, -0.935], [1.619, 5.866, -0.935], [4.858, 5.233, 0.935], [-1.619, 8.479, 0.935], [1.619, 5.233, 0.935], [1.619, 3.253, 0.935], [-4.858, 5.233, 0.935], [1.619, 8.479, 0.935], [-1.619, 5.233, 0.935], [-1.619, 3.253, 0.935], [3.239, 2.62, 1.87], [-3.239, 5.866, 1.87], [0.0, 2.62, 1.87], [0.0, 0.64, 1.87], [0.0, 7.846, 1.87], [0.0, 5.866, 1.87], [-3.239, 2.62, 1.87], [3.239, 5.866, 1.87], [0.0, 0.008, 3.74], [0.0, 8.479, 3.74], [3.239, 5.233, 3.74], [3.239, 3.253, 3.74], [-3.239, 5.233, 3.74], [-3.239, 3.253, 3.74], [0.0, 5.233, 3.74], [0.0, 3.253, 3.74], [-1.621, 7.849, 4.674], [-1.623, 5.87, 4.66], [1.622, 2.62, 4.674], [-4.859, 5.865, 4.676], [1.619, 7.851, 4.673], [1.623, 5.871, 4.658], [-1.62, 2.619, 4.666], [4.859, 5.866, 4.67], [1.642, 5.227, 6.516], [-1.639, 5.232, 6.522], [4.864, 5.233, 6.535], [-4.854, 5.239, 6.546], [1.625, 8.485, 6.543], [-1.618, 3.253, 6.534], [-1.628, 8.482, 6.544], [1.636, 3.248, 6.549], [0.005, 5.89, 7.386], [3.246, 5.87, 7.468], [3.243, 7.852, 7.473], [-0.003, 7.866, 7.469], [-0.001, 0.634, 7.481], [0.003, 2.612, 7.458], [-3.238, 5.867, 7.486], [-3.228, 7.846, 7.507], [0.009, 5.263, 9.215], [3.266, 5.244, 9.33], [0.005, 10.464, 9.355], [-3.225, 3.269, 9.34], [-3.243, 5.261, 9.369], [-0.002, 8.482, 9.343], [-0.001, 3.281, 9.308], [3.266, 3.259, 9.384], [1.607, 5.896, 10.191], [-1.574, 5.92, 10.204], [-4.861, 5.953, 10.253], [4.86, 5.907, 10.282], [1.633, 7.886, 10.327], [-1.594, 2.652, 10.347], [1.619, 2.708, 10.342], [-1.599, 7.906, 10.442], [-1.284, 4.91, 11.841], [1.502, 5.039, 11.937], [-5.107, 5.641, 12.189], [4.832, 5.37, 12.18], [0.169, 8.614, 12.462], [-3.249, 3.248, 12.457], [3.31, 3.314, 12.698], [0.122, 2.834, 12.607], [-2.918, 5.917, 13.506], [-0.066, 6.14, 13.792], [2.793, 6.133, 13.829], [-1.028, 1.119, 14.544], [-4.664, 3.859, 14.814], [-1.114, 8.706, 14.888], [-1.632, 3.944, 15.111], [1.646, 1.875, 15.019], [0.936, 4.29, 15.538], [-2.168, 6.61, 15.907], [1.136, 6.782, 16.263], [3.378, 4.886, 16.269], [0.242, 10.256, 16.601], [3.611, 7.476, 16.737], [-3.57, 4.844, 17.202], [-0.226, 2.356, 17.095], [-1.018, 8.181, 17.734], [2.584, 2.556, 17.672], [-0.718, 5.241, 17.697], [1.651, 7.942, 18.72], [4.736, 5.492, 18.663], [1.846, 5.073, 18.838], [-5.396, 5.77, 19.094], [-1.932, 3.14, 19.155], [-2.737, 5.749, 19.65], [0.795, 3.236, 20.196], [3.734, 3.222, 20.211], [-0.405, 6.653, 20.243], [3.06, 6.571, 20.663], [-0.283, 9.21, 20.564], [-0.785, 1.377, 21.156], [-4.064, 3.849, 21.111]]}}], "notes_on_the_results": {"notes": ["at electron barriers under 0.37 eV the Fermi level is inside r²SCAN's own conduction band, whose electrons may hold the barrier up", "the search could add or remove atoms at the chemical potentials given, as if from a reservoir, and the interface energy includes what that gained; had the two crystals been their only source, with pure elements left over, the same cells would give 0.95 J/m², or less if those elements reacted in turn"]}, "run_times": ["structure search with the learned potential PET-MAD (182 atoms): 789 s on 16 vCPUs (AMD EPYC).", "r²SCAN relaxation in our DFT code (182 atoms): 346 s on 16 vCPUs (Intel Xeon).", "r²SCAN single point in our DFT code (182 atoms): 2,324 s on 16 vCPUs (Intel Xeon)."]}